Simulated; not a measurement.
{"what": "The passage of one Rh atom through monolayer 1H-WS₂ with O in place of one S of the upper face.", "series": ["Metals through monolayer 1H-WS₂ with O in place of one S of the upper face (the metal changes)", "Rh through openings in monolayer 1H-WS₂ (the opening changes)", "Rh through sheets with O in place of one chalcogen of the upper face (the sheet changes)"], "method": "Plane-wave PAW DFT in our DFT code, with a smooth cutoff about 540 eV, Gaussian smearing of 0.01 eV, a dipole correction and a search for lower electronic states at each minimum and top. Structures, and every value that names no other method, are from r²SCAN+rVV10 on Γ alone, at its own lattice constant. The values of HSE06+rVV10, rev-vdW-DF2, RPBE are single points at those structures, and not their own minima or saddles. HSE06's rVV10 has our DFT code's own fitted damping. RPBE has no dispersion. Each value under energies includes the change that r²SCAN+rVV10 gave on a Γ-centred 3×3 k-mesh. The periodic cell is neutral, with one guest, and the sheet free-standing, with no substrate, metal film or field. Energies are static, with no zero-point or thermal terms, and with collinear spin and no spin–orbit coupling.", "search": "The learned potential PET-MAD-S 1.6 proposed the structures: it dropped the atom on up to ten spots of each face (or of one, where they're alike) and put it at 16 random places in the sheet, all within 2.4 Å of the defect's middle, and relaxed 14 ways through, of which 3 had their minima relaxed in DFT. The minima and tops given here were then relaxed in r²SCAN+rVV10, with every atom free and the cell fixed, the tops by a climbing elastic band. The atom was also dropped into the widest channel in r²SCAN+rVV10 itself. The path is the lowest over all those hops, which may be joined through copies by symmetry. Hops that looked far lower than the highest weren't climbed. No path was tried on which the atom stays behind in place of one of the sheet's, so a lower route may exist.", "lab_check": "The barriers are unchecked, as we found no measured one for a metal's passage through a known opening. Against related measurements, mostly on supported sheets or bulk crystals, r²SCAN+rVV10 missed two of our marks. Taking a top under the free atom's energy plus 0.3 eV as passable, it gave 4 of 5 reported outcomes (3 of them inferred with DFT's help), but not the only one that was blocked, Au at bilayer silica. For K on graphene it gave a binding 46% (0.46 eV) stronger, and a height just over 7% lower, than those on graphite, against marks of 25% and 7%. It met our marks on 6 bond lengths in graphene's holes (1.2% off on average; 4 are EXAFS fits of N-doped carbon powders) and on adatoms' sites and magnetism (5 of 6 right, but not Co's site).", "known_errors": "The search can miss a lower path or minimum. A second one, with other random starts and twice the effort, moved 5 of 58 random cases' barriers by over 0.1 eV: one down by 0.4 eV (53%), and four up by 8 to 14%. Another learned potential led DFT to a barrier over 0.1 eV lower in 2 of 27 (by 4 to 5%), and to such a deeper minimum in 1 of 28 (by 7% of its binding). Cells about twice as large moved 10 barriers by 0.05 eV on average (1.5% of their mean, but 45% of the smallest), and their binding energies by up to 7%, though the cases that depend most on the k-mesh weren't among them. In 4 cases VASP, on the same structures, differed by up to 0.02 eV in the barrier (at most 8%) and up to 0.13 eV in the binding energy (29% of that one).", "definitions": "A minimum counts if the guest has pulled none of the sheet's atoms from its place and lies within 3.2 Å of the defect's axis, or else only where no other was found. A landing is the lowest such one that an atom dropped from that side relaxed into, which can lie within the sheet, or at which the proposed paths stopped at over 2.1 Å from the middle on that side, if the way from there has the same top. A barrier is the path's top over that landing, so it leaves out the energy to get away again afterwards. The binding energy is the free atom's and the empty sheet's, less that of the deepest minimum that counts, which needn't lie on the path. A height is over the sheet's middle plane, as that lies about the atom. The solid metal is fcc Rh.", "empty_sheet": {"cell": "W27S53O1", "unstrained_lattice_constant_A": 3.17, "faces_are_alike": false, "widest_straight_channel_radius_to_the_nuclei_A": 1.78, "cell_moment_muB": {"r²SCAN+rVV10": 0.0, "HSE06+rVV10": 0.0, "rev-vdW-DF2": 0.0, "RPBE": 0.0}, "highest_filled_and_lowest_empty_level_from_the_upper_vacuum_eV": {"r²SCAN+rVV10": [-5.95, -4.04], "HSE06+rVV10": [-6.23, -3.89]}, "about": "This is the lowest form that was found from starts near the plain cut. One whose atoms have hopped to other sites could be lower.", "largest_move_as_the_opening_relaxed_A": 0.17}, "free_atom_moment_muB": {"r²SCAN+rVV10": 3.0, "HSE06+rVV10": 3.0, "rev-vdW-DF2": 3.0, "RPBE": 3.0}, "energies": {"barrier_from_above_eV": {"r²SCAN+rVV10": 4.48, "HSE06+rVV10": 4.4, "rev-vdW-DF2": 4.39, "RPBE": 4.87}, "barrier_from_below_eV": {"r²SCAN+rVV10": 4.81, "HSE06+rVV10": 4.7, "rev-vdW-DF2": 4.78, "RPBE": 5.3}, "binding_energy_eV": {"r²SCAN+rVV10": 2.68, "HSE06+rVV10": 2.38, "rev-vdW-DF2": 2.99, "RPBE": 2.06}, "top_over_the_free_atom_eV": {"r²SCAN+rVV10": 2.14, "HSE06+rVV10": 2.31, "rev-vdW-DF2": 1.79, "RPBE": 3.24}, "deepest_minimum_over_the_solid_metal_eV": {"r²SCAN+rVV10": 3.11}, "top_over_the_solid_metal_eV": {"r²SCAN+rVV10": 7.92}, "deepest_minimum_over_an_adatom_on_the_perfect_sheet_eV": {"r²SCAN+rVV10": 0.0, "HSE06+rVV10": 0.0, "rev-vdW-DF2": 0.0, "RPBE": -0.01}, "top_over_an_adatom_on_the_perfect_sheet_eV": {"r²SCAN+rVV10": 4.81, "HSE06+rVV10": 4.7, "rev-vdW-DF2": 4.78, "RPBE": 5.29}}, "agreement": {"barrier_from_above": "The 4 functionals span 0.48 eV (11% of r²SCAN+rVV10's value), and agree on the sign.", "binding_energy": "The 4 functionals span 0.93 eV (35% of r²SCAN+rVV10's value), and agree on the sign.", "top_over_the_free_atom": "The 4 functionals span 1.45 eV (68% of r²SCAN+rVV10's value), and agree on the sign."}, "rates": {"about": "log₁₀ of the passages a second of an atom at the upper landing, by Arrhenius's law with an assumed, and not calculated, attempt frequency of 10¹³ per second. It leaves out getting away on the far side, and the atom's leaving by easier ways.", "at_100_C": {"r²SCAN+rVV10": -47.5, "HSE06+rVV10": -46.4, "rev-vdW-DF2": -46.3, "RPBE": -52.8, "spread_in_decades": 6.5}, "at_400_C": {"r²SCAN+rVV10": -20.5, "HSE06+rVV10": -19.9, "rev-vdW-DF2": -19.9, "RPBE": -23.5, "spread_in_decades": 3.6}}, "landing_from_above": {"height_A": 2.65, "nearest_neighbours_A": {"S": [2.25, 2.25], "O": [2.27], "W": [2.68]}, "guest_hirshfeld_moment_muB": 0.9, "guest_bader_charge_e": 0.33, "largest_move_of_a_sheet_atom_A": 0.16, "cell_moment_muB": {"r²SCAN+rVV10": 1.0, "HSE06+rVV10": 1.0, "rev-vdW-DF2": 1.0, "RPBE": 1.0}, "highest_filled_and_lowest_empty_level_from_the_upper_vacuum_eV": {"r²SCAN+rVV10": [-5.01, -4.36], "HSE06+rVV10": [-5.33, -3.73]}}, "landing_from_below": {"height_A": -2.76, "nearest_neighbours_A": {"S": [2.25, 2.25, 2.28], "W": [2.74]}, "guest_hirshfeld_moment_muB": 0.72, "guest_bader_charge_e": 0.25, "largest_move_of_a_sheet_atom_A": 0.15, "cell_moment_muB": {"r²SCAN+rVV10": 1.0, "HSE06+rVV10": 1.0, "rev-vdW-DF2": 1.0, "RPBE": 1.0}, "highest_filled_and_lowest_empty_level_from_the_upper_vacuum_eV": {"r²SCAN+rVV10": [-5.41, -5.03], "HSE06+rVV10": [-5.75, -4.5]}}, "top_of_the_path": {"height_A": 0.26, "nearest_neighbours_A": {"O": [2.03], "S": [2.27, 2.46], "W": [2.32, 2.59, 2.83, 2.94]}, "guest_hirshfeld_moment_muB": 0.39, "guest_bader_charge_e": 0.13, "sheet_bonds_opened": ["O–W from 2.06 to 4.18 Å", "S–W from 2.41 to 3.78 Å"], "sheet_bonds_made": ["S–W from 4.07 to 2.57 Å", "S–W from 4.02 to 2.54 Å"], "largest_move_of_a_sheet_atom_A": 1.56, "cell_moment_muB": {"r²SCAN+rVV10": 1.0, "HSE06+rVV10": 1.0, "rev-vdW-DF2": 1.0, "RPBE": 1.0}, "highest_filled_and_lowest_empty_level_from_the_upper_vacuum_eV": {"r²SCAN+rVV10": [-5.11, -4.62], "HSE06+rVV10": [-5.42, -4.45]}, "energy_of_bending_the_sheet_alone_eV": 7.52}, "path": {"about": "From above to below, in r²SCAN+rVV10, without the finer mesh. Energies count from the landing from above, and the images' include the smearing's entropy.", "steps": [{"minimum_eV": 0.0, "height_A": 2.65, "nearest_neighbours_A": {"S": [2.25, 2.25], "O": [2.27], "W": [2.68]}}, {"hop": "climbed", "top_eV": 4.39, "images_height_A": [2.65, 1.92, 1.97, 2.61, 1.68, 0.78, 0.26, -0.09], "images_eV": [0.0, 1.21, 1.16, 0.07, 1.46, 3.18, 4.39, 3.84], "images_cell_moment_muB": [1.0, 1.0, 1.0, 1.0, 1.0, 1.0, 1.0, 1.0], "its_dips_relaxed": [{"minimum_eV": 0.0, "height_A": 2.65, "nearest_neighbours_A": {"S": [2.25, 2.25], "O": [2.28], "W": [2.68]}}]}, {"minimum_eV": 3.84, "height_A": -0.09, "nearest_neighbours_A": {"O": [2.01], "S": [2.26, 2.37, 2.47], "W": [2.33, 2.54, 2.67, 3.06]}}, {"hop": "climbed", "top_eV": 4.36, "images_height_A": [-0.09, -0.43, -1.22, -1.48, -1.58, -2.31, -3.13, -2.76], "images_eV": [3.84, 4.36, 3.67, 3.67, 2.15, 0.72, 0.42, -0.33], "images_cell_moment_muB": [1.0, 1.0, 1.0, 1.0, 1.0, 1.0, 1.0, 1.0]}, {"minimum_eV": -0.33, "height_A": -2.76, "nearest_neighbours_A": {"S": [2.25, 2.25, 2.28], "W": [2.74]}}], "crosses_this_far_from_the_axis_A": 1.4, "higher_paths_tops_eV": [4.42, 4.46]}, "structures": {"about": "Cartesian positions in Å, from r²SCAN+rVV10, of the guest and of 24 of the sheet's atoms about its way.", "cell": [[14.265, 8.236, 0.0], [-14.265, 8.236, 0.0], [0.0, 0.0, 17.0]], "empty": ["W 3.15 -1.82 -0.02", "W 1.52 0.88 -0.08", "S 3.10 0.01 1.53", "S 3.17 0.01 -1.59", "S -4.74 2.74 1.57", "W -1.52 0.88 -0.08", "O 0.00 0.00 1.01", "S 0.00 0.00 -1.73", "W -3.16 3.64 0.00", "S -1.55 2.68 1.53", "S -1.60 2.74 -1.59", "W 0.00 3.64 -0.02", "S 1.55 2.68 1.53", "S 1.60 2.74 -1.59", "W 3.16 3.64 0.00", "W -3.15 -1.82 -0.02", "S -1.54 -2.68 1.53", "S -1.57 -2.75 -1.59", "W 0.00 -1.76 -0.08", "S 1.54 -2.68 1.53", "S 1.57 -2.75 -1.59", "W -4.74 0.92 0.00", "S -3.10 0.01 1.53", "S -3.17 0.01 -1.59"], "landing_from_above": ["Rh -1.39 0.80 2.64", "W 3.15 -1.82 -0.03", "W 1.54 0.89 -0.07", "S 3.11 0.00 1.53", "S 3.17 0.01 -1.59", "S -4.74 2.74 1.59", "W -1.54 0.89 -0.03", "O 0.02 -0.01 1.05", "S -0.02 0.01 -1.69", "W -3.16 3.65 0.03", "S -1.52 2.81 1.62", "S -1.59 2.73 -1.55", "W 0.01 3.66 -0.02", "S 1.56 2.69 1.54", "S 1.60 2.74 -1.59", "W 3.17 3.65 0.00", "W -3.17 -1.84 -0.02", "S -1.55 -2.70 1.53", "S -1.57 -2.75 -1.59", "W 0.00 -1.78 -0.07", "S 1.55 -2.69 1.53", "S 1.57 -2.75 -1.59", "W -4.74 0.91 0.03", "S -3.19 -0.09 1.62", "S -3.16 0.02 -1.55"], "landing_from_below": ["Rh -1.58 0.96 -2.87", "W 3.16 -1.82 -0.01", "W 1.53 0.87 -0.10", "S 3.09 0.01 1.54", "S 3.19 0.00 -1.59", "S -4.75 2.74 1.58", "W -1.51 0.89 -0.14", "O -0.02 0.01 0.96", "S 0.10 -0.09 -1.81", "W -3.19 3.66 0.00", "S -1.55 2.66 1.48", "S -1.62 2.86 -1.66", "W 0.00 3.65 -0.05", "S 1.54 2.67 1.51", "S 1.60 2.74 -1.61", "W 3.16 3.64 0.00", "W -3.13 -1.84 -0.04", "S -1.55 -2.68 1.53", "S -1.56 -2.77 -1.60", "W 0.00 -1.78 -0.08", "S 1.54 -2.69 1.55", "S 1.59 -2.77 -1.58", "W -4.74 0.94 -0.01", "S -3.06 0.02 1.48", "S -3.24 -0.02 -1.66"], "top_of_the_path": ["Rh -0.71 0.97 0.28", "W 3.29 -1.87 -0.02", "W 1.86 0.75 0.00", "S 3.37 -0.10 1.60", "S 3.36 -0.07 -1.62", "S -4.67 2.66 1.42", "W -2.92 1.58 -0.12", "O 0.60 -0.23 1.25", "S 0.20 -0.03 -1.54", "W -3.13 4.05 -0.04", "S -1.58 2.86 1.60", "S -1.60 2.96 -1.62", "W 0.03 3.69 0.02", "S 1.63 2.65 1.57", "S 1.64 2.68 -1.51", "W 3.19 3.61 0.03", "W -3.20 -1.83 -0.01", "S -1.53 -2.62 1.57", "S -1.52 -2.67 -1.52", "W 0.16 -1.82 0.03", "S 1.71 -2.77 1.58", "S 1.66 -2.78 -1.56", "W -5.20 0.64 -0.06", "S -3.47 -0.04 1.55", "S -3.47 -0.10 -1.69"]}, "run_times": ["relaxation with r²SCAN+rVV10 in our DFT code (3 atoms): 5 s on 8 vCPUs (AMD EPYC).", "starting structures, relaxed by the learned potential PET-MAD-S 1.6 (81 atoms): 51 s on 4 vCPUs (AMD EPYC).", "r²SCAN+rVV10 relaxations in our DFT code, with searches for lower electronic states, 17 runs (81 to 82 atoms): 87 to 487 s each on 16 vCPUs (AMD EPYC, Intel Xeon).", "a search for resting places and paths, by the learned potential PET-MAD-S 1.6 (82 atoms): 2,363 s on 8 vCPUs (AMD EPYC).", "r²SCAN+rVV10 climbing elastic band in our DFT code, with a search for lower electronic states at its top, 6 runs (82 atoms): 1,453 to 2,562 s each on 16 vCPUs (AMD EPYC).", "single points in our DFT code, with searches for lower electronic states, by r²SCAN+rVV10, rev-vdW-DF2, RPBE, 5 runs (1 to 82 atoms): 46 to 714 s each on 16 vCPUs (AMD EPYC).", "HSE06+rVV10 single point in our DFT code, started from r²SCAN+rVV10's, with searches for lower electronic states, 5 runs (1 to 82 atoms): 14 to 54 s each on one H200.", "single points in our DFT code, with searches for lower electronic states, by r²SCAN+rVV10 (81 atoms): 255 s on 16 vCPUs (Intel Xeon).", "r²SCAN+rVV10 relaxation of the solid metal in our DFT code (1 atoms): 12 s on 8 vCPUs (AMD EPYC)."]}